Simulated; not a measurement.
{"formula": "CuC2NH2Br", "space_group": "P-1", "property": "spin–orbit splittings at the band edges", "method": {"name": "r²SCAN with spin–orbit coupling", "program": "dft", "known_error": "In our tests on 11 semiconductors with no atom heavier than tellurium, r²SCAN's split-off energies were typically 5% under the measured ones (in Carrier and Wei, arXiv:cond-mat/0403409), while its gaps are usually too narrow, and its spin splittings have had only one test against measurement (Sakano et al., arXiv:1205.3005)."}, "notes": ["The bands, and so the gap, were made self-consistent with spin–orbit coupling, with no atom moved.", "The crystal has an inversion, which with time reversal keeps every level twofold, so no band's spins are split.", "Coordinates of k are in the reciprocal axes of the conventional cell.", "The remaining notes are on the crystal's structure and ground state.", "r²SCAN binds monovalent Cu in halides too weakly against divalent Cu and the metal, by 0.3 to 0.5 eV for each Cu atom in our tests against measurement. So it makes the real CuCl, CuBr and CuI unstable, and halides with less Cu too stable.", "r²SCAN+rVV10 puts Cu's and Ag's filled d levels too high, so such a compound's gap is typically 0.6 to 1.1 eV too narrow, and can close."], "structure": {"cell": {"a": 3.772, "b": 6.897, "c": 7.734, "alpha": 109.03, "beta": 99.26, "gamma": 95.76}, "sites": [["Cu", "2i", 0.1986, 0.443, 0.3728], ["C", "2i", 0.1148, 0.8262, 0.0098], ["C", "2i", 0.1887, 0.0068, 0.1643], ["N", "2i", 0.0746, 0.1826, 0.1561], ["H", "2i", 0.2102, 0.6857, 0.0181], ["H", "2i", 0.3403, 0.0117, 0.2976], ["Br", "2i", 0.2698, 0.3325, 0.6508]], "relaxed_in": "r²SCAN+rVV10", "starting_structure": "a measured one from the Crystallography Open Database"}, "values": {"r²SCAN_gap_without_the_coupling_eV": 1.03, "r²SCAN_gap_with_the_coupling_eV": 1.02, "valence_top_at": "near k = (0.03, 0.18, −0.17)", "conduction_bottom_at": "zone-boundary point k = (0.5, −0.5, 0)", "valence_spin_splitting_meV": 0, "valence_spin_splitting_coefficient_α_eV_Å": 0, "conduction_spin_splitting_meV": 0, "conduction_spin_splitting_coefficient_α_eV_Å": 0}, "ground_state": {"method": "r²SCAN+rVV10", "program": "dft", "energy_above_hull_meV_per_atom": 209, "magnetic_order": "none"}, "notes_on_the_results": {"notes": ["Without the coupling, neither edge is a threefold level that lies clear of the other bands, so no split-off energy is given."]}, "run_times": {"this_property": ["r²SCAN single point (14 atoms, 54 k-points): 9 s on 4 vCPUs (AMD EPYC).", "r²SCAN single point (14 atoms, 240 k-points): 10 s on 16 vCPUs (AMD EPYC).", "r²SCAN single point with band energies, 2 runs (14 atoms, 54 k-points): 5 s (bands at 67 k-points) and 6 s (bands at 200 k-points) on 16 vCPUs (AMD EPYC).", "r²SCAN+SOC single point with band energies (14 atoms, 54 k-points, with a search for the band edges over many further k-points): 9 s on 16 vCPUs (AMD EPYC).", "Together these used 8.6 vCPU-minutes."]}}